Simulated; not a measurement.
{"formula": "Au4Ge2Bi3", "space_group": "P-1", "property": "electric field gradients and quadrupole couplings", "method": {"name": "r²SCAN", "program": "dft", "known_error": "These runs use's own PAW data, which differ from the ground state's."}, "notes": ["Spin–orbit coupling is left out, which can move the gradients at and beside Au and Bi. In our tests it moved some heavy elements' by next to nothing, and Bi's in Bi₂Se₃ by over half.", "The remaining notes are on the crystal's structure and ground state.", "The crystal's structure is within 0.1 Å of space group C2/m."], "caution": "Some of these results are doubtful; see the notes after them.", "structure": {"cell": {"a": 4.118, "b": 6.553, "c": 8.698, "alpha": 111.07, "beta": 90.2, "gamma": 108.35}, "sites": [["Au", "2i", 0.0754, 0.1485, 0.385], ["Au", "2i", 0.3083, 0.6172, 0.9262], ["Ge", "2i", 0.2954, 0.5917, 0.6247], ["Bi", "1a", 0, 0, 0], ["Bi", "2i", 0.3933, 0.7868, 0.2768]], "relaxed_in": "r²SCAN", "starting_structure": "a calculated one from the Alexandria database"}, "values": {"sites": {"Au1": {"Vzz_1e21_V_per_m2": 15.6, "asymmetry": 0.38, "isotope": "197Au", "quadrupole_coupling_size_MHz": 206, "highest_NQR_line_MHz": 105}, "Au2": {"Vzz_1e21_V_per_m2": -14.8, "asymmetry": 0.17, "isotope": "197Au", "quadrupole_coupling_size_MHz": 196, "highest_NQR_line_MHz": 98.4}, "Ge": {"Vzz_1e21_V_per_m2": -3.71, "asymmetry": 0.53, "isotope": "73Ge", "quadrupole_coupling_size_MHz": 17.6, "highest_NQR_line_MHz": 2.86}, "Bi1": {"Vzz_1e21_V_per_m2": 20.8, "asymmetry": 1.0, "isotope": "209Bi", "quadrupole_coupling_size_MHz": 212, "highest_NQR_line_MHz": 32.3}, "Bi2": {"Vzz_1e21_V_per_m2": -9.15, "asymmetry": 0.67, "Vzz_axis": "at 20° to its shortest bond (to Au)", "isotope": "209Bi", "quadrupole_coupling_size_MHz": 93.4, "highest_NQR_line_MHz": 15.0}}}, "ground_state": {"method": "r²SCAN", "program": "dft", "energy_above_hull_meV_per_atom": 77, "magnetic_order": "none"}, "notes_on_the_results": {"notes": ["The gradients are for atoms at rest. Vzz is the tensor's principal value of largest size. A coupling is the size of eQVzz/h, for the isotope's tabulated quadrupole moment Q (Stone, IAEA, INDC(NDS)-0833, 2021, and for Bi arXiv:2503.19488). A site's number counts its element's sites in the structure's order.", "By Löwdin's projections in the DFT code, Bi1's p orbital along the axis of Vzz holds 0.96 electrons, and the two across it 1.05 each on average; Bi2's p orbital along the axis of Vzz holds 1.11 electrons, and the two across it 1.04 each on average. These counts move charge from anions to cations, so they compare only between sites with like neighbours, and to about 0.03 electron. In our tests an imbalance of under 0.2 electron followed the gradient poorly.", "The gradient at Au1 and Au2 is less sure than the known error says. Those of linear gold(I) were 11 to 38% too small, and those of square-planar gold(III) up to 1.9 mm/s off, most of all where the measured one is near zero.", "At Au1, Au2 and Ge, a coarser mesh of k-points may change the gradient by up to a quarter, or by 0.04 × 10²¹ V/m² where it is small.", "Where the asymmetry is near 1, Vzz's sign and axis say little."]}, "run_times": {"this_property": ["r²SCAN single point with electric field gradients (9 atoms, 2,080 k-points): 2.6 min on 16 vCPUs (Intel Xeon).", "r²SCAN single point with electric field gradients on a coarser k-mesh as a check (9 atoms, 1,040 k-points): 92 s on 16 vCPUs (Intel Xeon).", "r²SCAN single point (9 atoms, 480 k-points): 27 s on 16 vCPUs (AMD EPYC).", "Together these used 74 vCPU-minutes."]}}